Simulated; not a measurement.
{"property": "migration barrier, by several methods", "host": "ZnTe", "host_structure": "zinc-blende", "defect": "interstitial Ge", "charge": 2, "unpaired_electrons": 0, "definition": "The highest point of the lowest path that was found on which the guest can travel without end in at least one direction, counted from the defect's lowest form (a form is a relaxed local minimum), at a fixed charge and spin. As for diffusion in equilibrium, the path needn't pass through that form, though a guest that starts there has to get out of it first. The guest may take a host atom's site while that atom stays beside it (within 3.3 Å for the lowest form, unless the path has a lower one, and about 4.7 Å on the way, or 0.3 Å more in the larger cell). It leaves out the energy to form the defect, and any trapping at others. That path is r²SCAN's, for travel in all three dimensions. A rough first look in r²SCAN tried the charges +4, +2 and 0. This one was taken as the lowest of those over part of the gap. It needn't be the stable one at a given Fermi level.", "in_every_method": "The structures are r²SCAN's, in fixed supercells on the host's r²SCAN lattice, and the other methods' values are at those. A method shares the doubts of those that it builds on. There is no zero-point, thermal or spin–orbit term, and the two functionals have no added dispersion term. The values are for supercells with no spin polarisation, and a state with opposite moments on two parts of the defect can be lower. A charged cell has a uniform background, and no correction, which would nearly cancel in a barrier.", "check_against_measurements": "Only the two functionals were set against measurements of anything like this defect. The search can miss a lower form or path, which no later method would mend, and a measured barrier can include trapping or be along a harder direction.", "methods": [{"method": "r²SCAN", "program": "dft", "how": "Plane-wave PAW DFT, on the host's r²SCAN lattice, with the supercell fixed and all atoms free. Forms were relaxed from many starts and joined by climbing-image elastic bands, in r²SCAN at 420 eV, in 64 sites with 2×2×2 k-points. The search then went on from its low forms and hops in 128 sites with one mean-value k-point. In all it took 76 relaxations and 55 bands in r²SCAN. r²SCAN's barrier is from single points on the deciding structures, at 520 eV with 2×2×2 k-points. Those runs were made earlier, and aren't among the times below.", "known_error": "It missed 10 loosely measured barriers of interstitials, most in nitrides, by 0.43 eV on average (at worst 1.15 too low).", "barrier_eV": 1.29}, {"method": "HSE06", "program": "dft", "how": "r²SCAN's value, plus the change from r²SCAN to HSE06 in self-consistent single points, in 64 sites at 520 eV with 2×2×2 k-points.", "known_error": "With its own structures it did about as well as r²SCAN on those.", "barrier_eV": 1.39}, {"method": "RPA+ on r²SCAN's orbitals", "program": "dft", "how": "r²SCAN's value, plus the change from r²SCAN to exact exchange with random-phase correlation and a local short-range correction, evaluated once on r²SCAN's orbitals. That is for the whole cell of 64 sites at 500 eV, without the cores' correlation, at the one k-point (½, ½, 0).", "known_error": "It wasn't checked on this sort of defect, and was no nearer than r²SCAN to other guests' measured barriers. Another k-point moved its change by up to 0.24 eV in a test with a small gap, and by 0.03 or less in four others.", "barrier_eV": 1.32, "each_run_with_its_scf": ["41.0 minutes on 32 vCPUs, with 30 GiB", "50.1 minutes on 32 vCPUs, with 30 GiB"]}, {"method": "RPA+ on HSE06's orbitals", "program": "dft", "how": "HSE06's value, plus the change from HSE06 to exact exchange with random-phase correlation and a local short-range correction, evaluated once on HSE06's orbitals. That is for the whole cell of 64 sites at 500 eV, without the cores' correlation, at the one k-point (½, ½, 0).", "known_error": "It wasn't checked on this sort of defect, and was no nearer than r²SCAN to other guests' measured barriers. Other k-points moved its change by up to 0.05 eV in five hops in Si and Ge.", "barrier_eV": 1.32, "each_run_with_its_scf": ["37.0 minutes on 32 vCPUs, with 39 GiB", "98.9 minutes on 32 vCPUs, with 38 GiB"]}, {"method": "CCSD(T) embedded in RPA+", "program": "dft", "how": "The value in RPA+ on HSE06's orbitals, plus the change when coupled cluster with singles, doubles and perturbative triples replaces it for a region around the defect, in the same cell and at the same k-point. It keeps about 8 to 11 virtual natural orbitals for each occupied one, with an MP2 correction for more. The rest of the crystal stays in RPA+.", "known_error": "It wasn't checked on this sort of defect, and was no nearer than r²SCAN to other guests' measured barriers. A larger region or more virtual orbitals moved it by up to 0.03 eV in five simple closed-shell hops.", "why_null": "It wasn't run, since a region of whole shells, with all the nearest neighbours of the atoms that change, would have over about 48 occupied orbitals, the limit that was set for these machines' memory.", "barrier_eV": null}], "structures": {"about": "r²SCAN's places in the smaller cell, in Å, of the atoms near the change, at the minimum and then at the saddle, where like atoms are paired by nearness. The saddle needn't lie beside the minimum, so the arrows needn't show a single hop, and an atom's periodic image may be nearer to the guest than the place that is shown.", "unit_cell_ang": [[6.114, 0.0, 0.0], [0.0, 6.114, 0.0], [0.0, 0.0, 6.114]], "supercell_ang": [[0.0, 0.0, 12.228], [12.228, 0.0, 0.0], [0.0, 12.228, 0.0]], "atoms": ["Ge 0.00 0.00 0.00 → -0.86 0.87 -0.88", "Te -3.05 -0.01 0.00 → -3.23 -0.12 0.10", "Te 0.02 3.07 0.00 → 0.13 3.24 0.10", "Te 0.02 -0.01 -3.08 → 0.13 -0.12 -3.26", "Zn -1.60 -1.65 -1.65 → -1.58 -1.75 -1.60", "Zn -1.61 1.63 1.64 → -1.58 1.59 1.73", "Zn 1.66 1.62 -1.64 → 1.76 1.59 -1.60", "Zn 1.66 -1.64 1.62 → 1.55 -1.53 1.52", "Te 0.02 -0.01 3.07 → 0.02 -0.01 3.05", "Te 0.03 -3.09 -0.01 → 0.02 -3.06 -0.01", "Te 3.11 -0.01 0.00 → 3.08 -0.01 -0.01"]}, "run_times": ["r²SCAN single point, in the DFT code, 2 runs (65 atoms): 26 to 28 s each on 16 vCPUs (AMD EPYC).", "HSE06 single point, in the DFT code, 2 runs (65 atoms): 158 to 227 s each on 16 vCPUs (AMD EPYC).", "RPA+ single point on r²SCAN's orbitals, in the DFT code, 2 runs (65 atoms): 2,464 to 3,010 s each on 32 vCPUs (AMD EPYC, Intel Xeon).", "RPA+ single point on HSE06's orbitals, in the DFT code, 2 runs (65 atoms): 2,221 to 5,935 s each on 32 vCPUs (AMD EPYC, Intel Xeon)."]}